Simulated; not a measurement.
{"title": "H₂O replacing CH₃ on (*O)₃Si(CH₃), on α-cristobalite SiO₂(101) with 4.9 Si–CH₃ per nm²", "sort": "exchange of an end group", "process": "chemical etching, by neutral molecules or atoms in a vacuum, with no ions, light or solvent", "equation": "(*O)₃Si(CH₃) + H₂O(g) → (*O)₃Si(OH) + CH₄(g)", "notation": "A star marks an atom that is bound to the rest of the solid, a dot a dangling bond, and (g) one molecule or atom in the gas.", "surface": "α-cristobalite SiO₂(101) with 4.9 Si–CH₃ per nm².", "molecules": ["H₂O, water"], "series": [{"series": "A molecule breaks one of a surface atom's bonds (the proton's relay: none; the surface: α-cristobalite SiO₂(101) with 4.9 Si–CH₃ per nm²; the site: 1; the bond: to CH₃; the atom's end groups: (CH₃); the atom's bonds to the solid: 3)", "what_changes": "the etchant", "here": "H₂O"}, {"series": "A molecule breaks one of a surface atom's bonds (the etchant: H₂O; the proton's relay: none; the atom's end groups: (CH₃); the atom's bonds to the solid: 3; the kind of bond: an end group's)", "what_changes": "the surface and its site", "here": "α-cristobalite SiO₂(101) with 4.9 Si–CH₃ per nm²; site 1; (*O)₃Si(CH₃); bond to CH₃"}], "method": {"slab": "The slab was cut from the bulk crystal, with two sheets of tetrahedra. Its lowest layers are held at the bulk's places, and their cut bonds are capped with H. Its top was annealed with the learned potential PET-MAD-S 1.6, and r²SCAN+rVV10 then chose among several forms. For this record DFT relaxed all but the 40 held atoms of the slab's 128 (Si₃₂C₈H₃₂O₅₆), in a periodic cell of 12.86 by 12.86 Å at 99° (1.63 nm²) that is 25 Å high. The cell's sides and the held atoms' places were set beforehand, with our DFT code, another plane-wave PAW code.", "dft": "Plane-wave PAW DFT in VASP 6.6.1, with a cutoff of 500 eV, the Γ point alone, Gaussian smearing of 0.01 eV and a dipole correction. Each gas is one molecule in a box, at the same cutoff. The PAW datasets are VASP's C_GW_new, H_GW, O_GW_new and Si, whose projectors are applied in real space on slabs. Structures were converged on r²SCAN+rVV10's own forces, to 0.03 eV/Å unless a doubt says otherwise, by our optimiser, in which a learned potential only chooses the next point. Each energy is then a single point from a fresh start, with its total moment held at a whole number. Where a closed shell on a slab had orbitals that polarise easily, or a narrow gap, a start with opposed moments was tried too, and a triplet if that won, if the gap was narrow or, in r²SCAN+rVV10, if one atom had filled and empty levels close together. A molecule with a small gap was tried at other total moments. Other methods began from r²SCAN+rVV10's moments, and on a slab kept an open shell's total. The lowest state is given, and that search can miss a lower one. The values in HSE06-D3(BJ), rev-vdW-DF2 and RPBE are such single points on r²SCAN+rVV10's structures, and not those methods' own minima or saddles. RPBE has no dispersion term, so can put a state that dispersion binds, as it does a large adsorbed molecule, far too high. Short launches in RPBE start each run, seed its spins, and print the charges of r²SCAN+rVV10's orbitals, which they then hold still. Their energies and forces, of which VASP can warn, aren't used. HSE06's exact exchange is on VASP's coarser grid (PRECFOCK = Fast), which by an estimate puts about 1% of such cases off by 0.02 to 0.05 eV, or over 10% of a small value.", "search": "Paths were searched with the potential PET-MAD (PET-MAD-S 1.6, learned from r²SCAN without spin), with D3(BJ) added. From 1 choice of reacting atoms it relaxed 102 poses with the bonds half made, tried to climb from 8 of them to saddles, and drove the bonds from 10 other starts, and found 18 paths, repeats included. 4 of the lowest paths were then tried in DFT. The record gives one that runs downhill from the gas if there is one, and otherwise the lowest, preferring those without side reactions. Each saddle has a negative curvature in DFT, and was followed down on both sides. A lower path, or another reaction altogether, may exist. Any barrier between the gas and the path's start wasn't searched for in DFT. Beside those counts, a second search from 22 new starts, with another learned potential, offered DFT one further path. The lowest product was also sought by a second search, from new starts.", "clusters": "A value “on a cluster” is the slab's in HSE06-D3(BJ), plus the named method's less HSE06-D3(BJ)'s on CH8O4Si, which is cut from each structure around the reacting atoms, with H on its 3 cut bonds. A gas is its own cluster. Those runs are PySCF's, all-electron and scalar-relativistic (X2C), with density fitting and no counterpoise correction. The functionals are in x2c-TZVPPall with added diffuse functions, and the VV10 and rVV10 terms are evaluated on densities that were converged without them. CCSD(T) is on restricted Hartree–Fock orbitals in x2c-TZVPPall, with a frozen core, and without the empty natural orbitals that MP2 and HSE06 hardly fill. MP2 adds those orbitals and the step to x2c-QZVPPall with diffuse functions, without extrapolating. Whatever the cluster leaves out, such as most of a molecule's binding by dispersion, stays the hybrid's. As a test of the cut, the change from r²SCAN+rVV10 to HSE06-D3(BJ) in the barrier differs by 0.04 eV between cluster and slab, or 2% of that value. In six steps of deposition, ωB97M-V's values on a cluster lay a mean 0.07 eV (6%) from its values on the whole slab in our DFT code, mostly binding more, and 0.19 eV (25%) for one adsorption.", "zero_point_terms": "They are harmonic, from the vibrations of 11 atoms at and around the reacting bonds, with all the others held. DFT's are from central differences of 0.03 Å, which soften the turning of an X–H, so that a free H₂'s or HF's reads up to about 200i cm⁻¹. "}, "known_errors": ["Where 17 saddles from the same search were set against experiments, mostly for small molecules on silicon and metals, r²SCAN+rVV10's energy from the gas was off by 0.38 eV on average (70% of their mean size), and too low in 16. Against seven measured activation energies of eliminations from silanes, halodisilanes and germanes in the gas, r²SCAN+rVV10 with zero-point terms was off by 0.18 eV on average (8%), and missed our mark on the changes between like reactions (0.28 eV off, or about 100% of their mean size). On those molecules ωB97M-V (7%) and CCSD(T) (5%) met our marks. The highest step of one atom's removal didn't predict the measured activation energies of eight whole etches of Si and SiO₂, and missed our mark. Three of those, all by halogens or their atoms, had a stage for which no path to a stable product was found, and the other five were off by 0.8 eV on average (about 80%). These checks, and any counts of repeated searches, are from calculations in our DFT code, another code. The quickest 26 of 28 steps that were searched afresh in both codes had the same sort of outcome, though in one a search found only a part of the path. Their r²SCAN+rVV10 barriers and other energies differed by a mean 0.018 eV (under 2%), and by at most 0.05 eV but for two reaction energies (0.13 and 0.28 eV), whose searches probably found different products. The other 2 weren't compared.", "In a random 44 steps with a whole barrier, a harder search from another seed moved that by a mean 0.04 eV (3%), and lowered no highest saddle by over 0.05 eV, but in two it found only a barrier 0.3 or 0.5 eV (5 or 48%) higher. Of eight with a partial or stray path, it lowered one by 1.05 eV (75% of those barriers' mean). Of 11 with no barrier, it gave a saddle in one. ", "Energies are electronic ones, extrapolated to no smearing, with no zero-point, thermal or entropy terms and no spin–orbit coupling. They hold for this slab and coverage, and the slab's size wasn't varied for this case."], "reacting_bonds": {"mechanism_searched": "The reacting Si atom gains OH, and the C atom from which it parts gains H.", "site_and_mechanism": "directly", "bonds_to_form": ["Si81–O129", "C113–H130"], "bonds_to_break": ["O129–H130", "Si81–C113"]}, "outcome": "One saddle was found on the path.", "values": [{"quantity": "barrier", "definition": "The energy of the saddle less that of the adsorbed complex. The path itself starts 0.09 eV above the latter, and no barrier between those two was calculated.", "eV": {"r²SCAN+rVV10": 2.3, "CCSD(T) on a cluster": 2.54, "HSE06-D3(BJ)": 2.37, "rev-vdW-DF2": 2.23, "RPBE": 2.31, "ωB97M-V on a cluster": 2.45}, "agreement": "The slab's 3 methods with dispersion span 0.14 eV, or 6% of r²SCAN+rVV10's value.", "zero_point_term_to_add_eV": {"r²SCAN+rVV10": -0.1}}, {"quantity": "saddle's energy from the gas", "definition": "The energy of the saddle less that of the reactants apart. It's negative where the saddle lies below the gas's level.", "eV": {"r²SCAN+rVV10": 1.9, "CCSD(T) on a cluster": 2.24, "HSE06-D3(BJ)": 2.05, "rev-vdW-DF2": 1.9, "RPBE": 2.42, "ωB97M-V on a cluster": 2.13}, "agreement": "The slab's 3 methods with dispersion agree on the sign, and span 0.15 eV, or 8% of r²SCAN+rVV10's value. RPBE, without dispersion, has the same sign as r²SCAN+rVV10.", "zero_point_term_to_add_eV": {"r²SCAN+rVV10": -0.01}}, {"quantity": "reverse barrier", "definition": "The energy of the saddle less that of the path's end.", "eV": {"r²SCAN+rVV10": 3.2, "CCSD(T) on a cluster": 3.52, "HSE06-D3(BJ)": 3.24, "rev-vdW-DF2": 3.08, "RPBE": 3.52, "ωB97M-V on a cluster": 3.36}, "agreement": "The slab's 3 methods with dispersion span 0.16 eV, or 5% of r²SCAN+rVV10's value.", "zero_point_term_to_add_eV": {"r²SCAN+rVV10": -0.05}}, {"quantity": "largest rise", "definition": "Each method's own largest rise from one state to a later one, between the reactants and the products, among the states that it calculated. In r²SCAN+rVV10 it's from the adsorbed complex to the saddle.", "eV": {"r²SCAN+rVV10": 2.3, "CCSD(T) on a cluster": 2.54, "HSE06-D3(BJ)": 2.37, "rev-vdW-DF2": 2.23, "RPBE": 2.42, "ωB97M-V on a cluster": 2.45}, "agreement": "The slab's 3 methods with dispersion span 0.14 eV, or 6% of r²SCAN+rVV10's value.", "zero_point_term_to_add_eV": {"r²SCAN+rVV10": -0.1}}, {"quantity": "adsorption energy", "definition": "The energy of the adsorbed complex less that of the reactants apart. It's negative where the gas binds, before it reacts. Only places near the reacting sites were searched.", "eV": {"r²SCAN+rVV10": -0.41, "CCSD(T) on a cluster": -0.3, "HSE06-D3(BJ)": -0.32, "rev-vdW-DF2": -0.33, "RPBE": 0.11, "ωB97M-V on a cluster": -0.33}, "agreement": "The slab's 3 methods with dispersion agree on the sign, and span 0.09 eV, or 22% of r²SCAN+rVV10's value. RPBE, without dispersion, has the opposite sign to r²SCAN+rVV10.", "zero_point_term_to_add_eV": {"r²SCAN+rVV10": 0.09}}, {"quantity": "reaction energy", "definition": "The energy of the products apart less that of the reactants apart. It's negative where the step releases energy. The surface after was relaxed from this path's end, and may not be in its lowest form.", "eV": {"r²SCAN+rVV10": -1.21, "CCSD(T) on a cluster": -1.18, "HSE06-D3(BJ)": -1.09, "rev-vdW-DF2": -1.1, "RPBE": -1.14, "ωB97M-V on a cluster": -1.14}, "agreement": "The slab's 3 methods with dispersion agree on the sign, and span 0.12 eV, or 10% of r²SCAN+rVV10's value. RPBE, without dispersion, has the same sign as r²SCAN+rVV10.", "zero_point_term_to_add_eV": {"r²SCAN+rVV10": 0.02}}, {"quantity": "reaction energy before anything leaves", "definition": "The energy of the path's end less that of the reactants apart.", "eV": {"r²SCAN+rVV10": -1.3, "CCSD(T) on a cluster": -1.28, "HSE06-D3(BJ)": -1.19, "rev-vdW-DF2": -1.18, "RPBE": -1.09, "ωB97M-V on a cluster": -1.24}, "agreement": "The slab's 3 methods with dispersion agree on the sign, and span 0.12 eV, or 9% of r²SCAN+rVV10's value. RPBE, without dispersion, has the same sign as r²SCAN+rVV10.", "zero_point_term_to_add_eV": {"r²SCAN+rVV10": 0.04}}, {"quantity": "desorption energy of what leaves", "definition": "The energy of the products apart less that of the path's end. It includes the surface's relaxation afterwards, and no barrier to it was searched for.", "eV": {"r²SCAN+rVV10": 0.09, "CCSD(T) on a cluster": 0.1, "HSE06-D3(BJ)": 0.1, "rev-vdW-DF2": 0.08, "RPBE": -0.05, "ωB97M-V on a cluster": 0.09}, "agreement": "The slab's 3 methods with dispersion agree on the sign, and span 0.02 eV. RPBE, without dispersion, has the opposite sign to r²SCAN+rVV10.", "zero_point_term_to_add_eV": {"r²SCAN+rVV10": -0.02}}], "rate_constants": {"about": "log₁₀ of rates in s⁻¹ over one saddle at one site, by harmonic transition-state theory. Each takes its method's energies, and r²SCAN+rVV10's quantum vibrations of the atoms that the zero-point terms cover, with those under 50 cm⁻¹ raised to that. The spread is that of the methods with dispersion. It isn't the whole error, since tunnelling, other paths, anharmonic motion and the other atoms' entropy are left out. None is given where a barrier is too low for the theory, or from a molecule that the method binds by under 3kT. They haven't been checked against measurements, and aren't rates of growth or etching.", "tables": [{"of": "From the gas over the saddle. It's for a free site and an ideal gas at 1 Torr, and holds while adsorbed molecules mostly desorb again. None is given where they would mostly fill the site.", "rates": [{"celsius": 25, "log10_per_second": {"r²SCAN+rVV10": -29.6, "CCSD(T) on a cluster": -35.4, "HSE06-D3(BJ)": -32.2, "rev-vdW-DF2": -29.7, "RPBE": -38.5, "ωB97M-V on a cluster": -33.5}, "spread_in_decades": 5.8}, {"celsius": 250, "log10_per_second": {"r²SCAN+rVV10": -16.1, "CCSD(T) on a cluster": -19.4, "HSE06-D3(BJ)": -17.6, "rev-vdW-DF2": -16.2, "RPBE": -21.2, "ωB97M-V on a cluster": -18.3}, "spread_in_decades": 3.3}, {"celsius": 600, "log10_per_second": {"r²SCAN+rVV10": -8.8, "CCSD(T) on a cluster": -10.8, "HSE06-D3(BJ)": -9.7, "rev-vdW-DF2": -8.9, "RPBE": -11.9, "ωB97M-V on a cluster": -10.2}, "spread_in_decades": 2.0}]}, {"of": "From the adsorbed complex over the saddle. The molecule can desorb instead, so this doesn't rank gases by how readily they react.", "rates": [{"celsius": 25, "log10_per_second": {"r²SCAN+rVV10": -25.4, "CCSD(T) on a cluster": -29.5, "HSE06-D3(BJ)": -26.6, "rev-vdW-DF2": -24.2, "RPBE": null, "ωB97M-V on a cluster": -27.9}, "spread_in_decades": 5.3}, {"celsius": 250, "log10_per_second": {"r²SCAN+rVV10": -9.5, "CCSD(T) on a cluster": -11.8, "HSE06-D3(BJ)": -10.2, "rev-vdW-DF2": -8.9, "RPBE": null, "ωB97M-V on a cluster": -11.0}, "spread_in_decades": 2.9}, {"celsius": 600, "log10_per_second": {"r²SCAN+rVV10": -1.1, "CCSD(T) on a cluster": null, "HSE06-D3(BJ)": -1.5, "rev-vdW-DF2": -0.7, "RPBE": null, "ωB97M-V on a cluster": -2.0}}]}, {"of": "Backwards from the path's end over the saddle. The molecule can desorb instead, so this doesn't rank gases by how readily they react.", "rates": [{"celsius": 25, "log10_per_second": {"r²SCAN+rVV10": null, "CCSD(T) on a cluster": -48.5, "HSE06-D3(BJ)": -43.9, "rev-vdW-DF2": null, "RPBE": null, "ωB97M-V on a cluster": null}}]}]}, "notes": ["A separate search over sites and conformers found no product of this equation alone that lies more than 0.05 eV below this path's."], "states": {"about": "All of these are r²SCAN+rVV10's, unless a key names another method. An atom's number is its place in the cell, and a bonded neighbour is any atom within about 1.3 times the sum of the covalent radii, which at a saddle can be a mere contact. Energies count from the surface before the step, with any arriving gas far away. An imaginary wavenumber is from DFT's curvature along a direction that the optimiser's model gave, so its size is roughly a lower limit. Stiff vibrations are the harmonic ones above 1300 cm⁻¹, of the atoms around the reacting bonds alone. A slab's gap and edges are those of the whole thin slab at its k-points, surface states and underside included, so they aren't the material's own. Where a molecule has no bound empty level, its LUMO is a state of its box. The dipole is the whole cell's, and is positive where its positive end is on top. Bader's charges are from VASP's smooth valence density, in basins that critic2 found, and in tests lay up to 0.23 e from those of our DFT code (about 6% of Si's, and 10% of H's). ", "in_order": [{"state": "the surface before the step", "is": "a minimum", "lengths_Å": {"Si81–C113": 1.84}, "stiff_vibrations_per_cm": [1442, 1443, 3029, 3106, 3125], "bonded_neighbours_Å": {"Si81": "O85 1.62, O57 1.63, O78 1.63, C113 1.84", "C113": "H117 1.09, H125 1.09, H121 1.09, Si81 1.84"}, "bader_charges_e": {"Si81": 3.14, "C113": -0.7}, "gap_eV": {"r²SCAN+rVV10": 6.68, "HSE06-D3(BJ)": 7.36}, "band_edges_from_the_vacuum_eV": {"r²SCAN+rVV10": {"highest_filled": -7.32, "lowest_empty": -0.65}, "HSE06-D3(BJ)": {"highest_filled": -8.14, "lowest_empty": -0.78}}, "dipole_e_Å": 0.76}, {"state": "the arriving gas", "is": "a molecule of H₂O", "lengths_Å": {"O129–H130": 0.96}, "stiff_vibrations_per_cm": [1629, 3778, 3882], "bonded_neighbours_Å": {"O129": "H130 0.96, H131 0.96", "H130": "O129 0.96"}, "bader_charges_e": {"O129": -1.25, "H130": 0.62}, "homo_lumo_gap_eV": {"r²SCAN+rVV10": 7.19, "HSE06-D3(BJ)": 7.95}}, {"state": "the adsorbed complex", "is": "a minimum off the path, the lowest that was found with the gas whole, which may lie at another site", "energy_eV": -0.41, "lengths_Å": {"O129–H130": 0.97, "H131–O86": 2.15, "H130–O85": 2.15}, "stiff_vibrations_per_cm": [1440, 1449, 1638, 3029, 3109, 3125, 3692, 3766], "bonded_neighbours_Å": {"O85": "Si61 1.62, Si81 1.63", "O86": "Si62 1.62, Si82 1.63", "O129": "H130 0.97, H131 0.97", "H130": "O129 0.97", "H131": "O129 0.97"}, "bader_charges_e": {"O85": -1.63, "O86": -1.63, "O129": -1.31, "H130": 0.64, "H131": 0.65, "sum over the atoms from the gas": -0.02}, "gap_eV": {"r²SCAN+rVV10": 6.32, "HSE06-D3(BJ)": 7.27}, "dipole_e_Å": 0.49}, {"state": "the path's start", "is": "a minimum", "energy_eV": -0.32, "lengths_Å": {"Si81–O129": 3.85, "C113–H130": 3.52, "O129–H130": 0.96, "Si81–C113": 1.84}}, {"state": "the saddle", "is": "a saddle", "energy_eV": 1.9, "lengths_Å": {"Si81–O129": 1.87, "C113–H130": 1.32, "O129–H130": 1.27, "Si81–C113": 2.18}, "angles_deg": {"H130–O129–Si81": 68, "C113–Si81–O129": 77, "O129–H130–C113": 158, "Si81–C113–H130": 56}, "imaginary_wavenumber_per_cm": 1088, "stiff_vibrations_per_cm": [1327, 1441, 1447, 1725, 2991, 3096, 3159, 3782], "bonded_neighbours_Å": {"Si81": "O78 1.62, O85 1.64, O57 1.67, O129 1.87, H130 1.82, C113 2.18", "C113": "H121 1.09, H117 1.09, H125 1.10, H130 1.32, Si81 2.18", "O129": "H131 0.96, Si81 1.87", "H130": "C113 1.32, Si81 1.82"}, "bader_charges_e": {"Si81": 3.19, "C113": -0.62, "O129": -1.38, "H130": 0.43}, "gap_eV": {"r²SCAN+rVV10": 6.05, "HSE06-D3(BJ)": 6.66}, "dipole_e_Å": 0.86}, {"state": "the path's end", "is": "a minimum", "energy_eV": -1.3, "lengths_Å": {"Si81–O129": 1.63, "C113–H130": 1.09, "O129–H130": 2.91, "Si81–C113": 4.99}, "bonded_neighbours_Å": {"Si81": "O78 1.61, O85 1.62, O57 1.62, O129 1.63", "C113": "H117 1.09, H130 1.09, H125 1.09, H121 1.09", "O129": "H131 0.96, Si81 1.63", "H130": "C113 1.09"}, "bader_charges_e": {"Si81": 3.24, "C113": -0.03, "O129": -1.44, "H130": 0.03}, "gap_eV": {"r²SCAN+rVV10": 6.62, "HSE06-D3(BJ)": 7.29}, "dipole_e_Å": 0.7}, {"state": "the surface after the step", "is": "a minimum", "lengths_Å": {"Si81–O129": 1.63}, "stiff_vibrations_per_cm": [3844], "bonded_neighbours_Å": {"Si81": "O78 1.61, O85 1.62, O57 1.62, O129 1.63", "O129": "H131 0.96, Si81 1.63"}, "bader_charges_e": {"Si81": 3.24, "O129": -1.44}, "gap_eV": {"r²SCAN+rVV10": 6.64, "HSE06-D3(BJ)": 7.32}, "band_edges_from_the_vacuum_eV": {"r²SCAN+rVV10": {"highest_filled": -7.38, "lowest_empty": -0.74}, "HSE06-D3(BJ)": {"highest_filled": -8.16, "lowest_empty": -0.84}}, "dipole_e_Å": 0.7}, {"state": "the leaving gas", "is": "a molecule of CH₄", "lengths_Å": {"C113–H130": 1.09}, "bonded_neighbours_Å": {"C113": "H130 1.09, H121 1.09, H125 1.09, H117 1.09", "H130": "C113 1.09"}, "bader_charges_e": {"C113": 0.07, "H130": 0.01}, "homo_lumo_gap_eV": {"r²SCAN+rVV10": 9.67, "HSE06-D3(BJ)": 10.15}}]}, "structures": {"about": "Positions in Å of the reacting groups and the atoms that hold them, with the vacuum along +z. The minima and saddles are r²SCAN+rVV10's. The slab is periodic in its plane, so two bonded atoms may be printed a cell apart.", "the path's start": "O57 5.40 11.08 11.74; O78 3.90 13.11 12.41; Si81 5.21 12.26 12.84; O85 6.52 13.24 12.86; C113 5.04 11.60 14.55; H117 4.23 10.87 14.63; H121 5.97 11.09 14.85; H125 4.86 12.40 15.27; O129 7.09 14.33 15.49; H130 7.50 13.64 16.02; H131 6.92 13.90 14.63", "the saddle": "O57 5.50 11.23 11.80; O78 3.92 13.08 12.40; Si81 5.27 12.39 12.98; O85 6.69 13.18 12.88; C113 5.01 10.70 14.33; H117 4.24 10.23 13.73; H121 5.97 10.20 14.19; H125 4.72 10.54 15.38; O129 4.97 13.22 14.63; H130 5.03 11.96 14.73; H131 5.77 13.68 14.91", "the path's end": "O57 5.37 11.06 11.72; O78 3.89 13.11 12.39; Si81 5.19 12.25 12.80; O85 6.51 13.19 12.84; C113 4.04 10.04 17.12; H117 3.29 9.68 16.42; H121 5.00 9.59 16.89; H125 3.75 9.77 18.14; O129 4.89 11.68 14.30; H130 4.11 11.13 17.04; H131 5.59 11.20 14.73"}, "run_times": ["search for the step's paths with the learned potential PET-MAD and D3(BJ) (131 atoms): 4,003 s on 16 vCPUs (AMD EPYC).", "starts for a second search with the learned potential PET-MAD and D3(BJ) (131 atoms): 498 s on 8 vCPUs (AMD EPYC).", "searches for saddles and their ends with a learned potential, and not DFT (131 atoms): 99 s on one shared H100.", "single points on a second search's paths with the learned potential PET-MAD and D3(BJ) (131 atoms): 114 s on 4 vCPUs (Intel Xeon).", "search for the lowest product with the learned potential PET-MAD and D3(BJ) (131 atoms): 373 s on 16 vCPUs (AMD EPYC).", "first guesses at the step's saddles with the learned potential PET-MAD and D3(BJ) (131 atoms): 597 s on 16 vCPUs (AMD EPYC).", "relaxations with a learned potential, and not DFT (126 atoms): 39 s on one shared H100.", "checks of the proposed structures with the learned potential PET-MAD and D3(BJ) (131 atoms): 48 s on 8 vCPUs (AMD EPYC).", "single points of a molecule or a capped cluster in HSE06-D3(BJ), ωB97M-V, r²SCAN+rVV10, in a triple-zeta basis, in PySCF, 7 runs (3 to 14 atoms): 8 to 65 s each on 8 vCPUs (AMD EPYC, Intel Xeon).", "CCSD(T) of a molecule or a capped cluster in a triple-zeta basis, with MP2 in a quadruple-zeta one, in PySCF, 7 runs (3 to 14 atoms): 6 to 117 s each on 8 vCPUs (AMD EPYC, Intel Xeon)."]}